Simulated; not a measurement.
{"material": "amorphous Al₃₂Y₃₀Hf₂₉Sc₉ oxide", "family": "amorphous high-κ oxides", "design": {"base": "Al", "second": "Y", "second_percent": 30, "third": "Sc", "third_percent": 9, "fourth": "Hf", "fourth_percent": 29, "nitrogen": 0}, "nominal_atomic_percent": {"Al": 12.1, "Hf": 10.96, "O": 62.19, "Sc": 3.4, "Y": 11.34}, "method": "One cell of this glass, which learned potentials quenched from the melt and DFT then relaxed. One cell's values scatter about the glass's. Springs kept the hot anions from pairing. So fast a quench leaves more disorder than a real glass has, and the composition may really crystallise or unmix. VASP then calculated the cells in r²SCAN+rVV10 at one k-point, without spin. A cell counts as relaxed if no force is over 0.15 eV/Å. A learned potential proposes how the ions follow a strain or a field, and directions in which it slides are pinned. That can leave one cell's modulus a fifth too high. The moduli are Voigt's averages, an upper bound. Neighbours are counted within 1.32 times the cation's usual distance to its three nearest anions, and their means are over the cations. The mean bond length averages each kind of bond's median. The formation energy is from the elements' crystals and molecules, whose runs had their own cutoff and k-meshes, with no correction. The electrons' responses are plain r²SCAN's. The spectrum is of independent electrons on a finer mesh, with the empty bands raised by HSE06's shift. Tauc's line is fitted where α is 30,000 to 200,000 per cm, and no gap is given where it ends well below the cells' lowest transitions. The index is at 633 nm, from ε∞ in a finite field, with that spectrum's dispersion.", "check_against_measurements": {"summary": "Against measurements on dense films and bulk glasses of oxides and oxynitrides, this method's mean error, and its root-mean-square error in a change, were: density 1% low and 5% (45 cases); Young's modulus 18% low and 21% (29 cases); index 1% high and 3% (34 cases); dielectric constant κ 3% low and 37% (76 cases); Tauc gap 13% low and 23% (31 cases, and 1 with no value). Over amorphous materials of all sorts, they were 1% high and 2% for 50 bond lengths, and 1% high and 13% for 53 coordination numbers. No formation energy or thermal conductivity was compared.", "properties": {"density": {"bar": "met", "least_change_taken_as_resolved": "12%"}, "Young's modulus": {"bar": "missed, with an error in a change of 21% (23% among films), against a bar of 11% and 64% for predicting no change", "least_change_taken_as_resolved": "26%"}, "refractive index": {"bar": "missed, with an error in a change of 4.1% among films, against a bar of 3.5% and 19% for predicting no change", "least_change_taken_as_resolved": "7%"}, "dielectric constant κ": {"bar": "missed, with an error in a change of 37% (45% among films), against a bar of 15% and 90% for predicting no change", "least_change_taken_as_resolved": "57%"}, "Tauc gap": {"bar": "missed, with an error in a change of 23%, against a bar of 9% and 39% for predicting no change", "least_change_taken_as_resolved": "26%"}, "mean bond length": {"bar": "missed, with an error in a change of 2.7% among films, against a bar of 2% and 22% for predicting no change", "least_change_taken_as_resolved": "4%"}, "mean coordination number": {"bar": "missed, with an error in a change of 13% (15% among films), against a bar of 10% and 69% for predicting no change", "least_change_taken_as_resolved": "17%"}}}, "atoms_in_the_cell": {"Al": 12, "Hf": 11, "O": 61, "Sc": 3, "Y": 11}, "density_g_per_cm3": 5.911, "youngs_modulus_gpa": 121.799, "mean_coordination": 5.73, "mean_bond_length_angstrom": 2.088, "formation_energy_ev_per_atom": -3.639, "static_dielectric_constant": 15.332, "refractive_index": 1.924, "tauc_gap_ev": 5.869, "bulk_modulus_gpa": 89.0, "shear_modulus_gpa": 47.88, "electronic_dielectric_constant": 3.611, "hse06_gap_between_levels_at_gamma_ev": 5.751, "failures": [], "structure_from_the_learned_potential": {"cubic_cell_side_angstrom": 10.733, "positions_angstrom": {"Al": [[8.583, 6.771, 8.958], [6.386, 8.933, 5.147], [7.307, 9.926, 2.929], [3.506, 2.676, 6.879], [8.617, 0.774, 5.51], [1.669, 3.424, 5.174], [9.759, 3.377, 7.019], [1.461, 5.521, 9.569], [6.617, 5.312, 0.635], [9.198, 1.49, 2.7], [8.863, 9.232, 9.353], [4.42, 6.321, 9.46]], "Hf": [[0.092, 0.155, 0.322], [6.739, 3.046, 5.067], [7.617, 6.025, 5.709], [9.605, 3.893, 0.19], [1.617, 1.871, 2.551], [4.279, 5.79, 5.965], [8.714, 1.322, 8.682], [9.634, 8.391, 4.576], [9.277, 7.268, 1.409], [4.294, 3.644, 2.648], [5.887, 9.044, 9.906]], "O": [[9.914, 10.344, 5.184], [1.231, 6.752, 0.083], [7.264, 4.799, 4.054], [9.873, 1.582, 6.925], [4.509, 7.738, 10.571], [2.663, 9.984, 5.255], [2.041, 9.472, 7.847], [5.78, 7.107, 5.162], [2.36, 3.799, 1.805], [4.695, 9.713, 8.55], [7.912, 8.123, 5.669], [9.73, 8.954, 0.222], [9.149, 5.892, 10.345], [7.567, 7.967, 9.786], [9.049, 3.436, 8.657], [5.932, 4.549, 6.415], [3.173, 7.697, 2.622], [3.041, 2.555, 3.957], [8.432, 3.972, 6.05], [7.859, 5.92, 7.691], [7.418, 1.525, 6.652], [7.842, 0.569, 2.006], [4.387, 6.9, 7.78], [2.844, 0.209, 2.665], [4.291, 5.192, 4.002], [2.892, 7.216, 5.592], [5.522, 10.315, 0.606], [10.17, 10.523, 8.988], [6.774, 1.989, 9.226], [0.368, 4.151, 6.328], [0.249, 7.828, 2.97], [10.632, 0.515, 2.318], [10.109, 5.479, 1.926], [7.321, 6.643, 1.567], [4.529, 2.498, 0.922], [9.373, 1.69, 10.55], [3.18, 5.114, 9.69], [5.75, 9.128, 3.317], [9.64, 8.014, 8.345], [7.493, 3.815, 0.385], [4.925, 2.049, 5.975], [9.547, 6.29, 5.042], [5.186, 9.859, 6.034], [3.009, 4.273, 6.321], [7.517, 10.327, 8.907], [8.49, 8.617, 2.815], [7.374, 10.447, 4.64], [1.474, 1.588, 0.497], [2.049, 1.906, 6.32], [8.53, 2.069, 4.257], [1.67, 9.684, 0.087], [0.493, 2.548, 4.082], [5.131, 5.154, 1.555], [3.999, 2.273, 8.487], [1.278, 5.115, 4.245], [0.577, 8.191, 5.634], [5.742, 2.366, 3.394], [9.633, 3.029, 2.009], [0.72, 4.016, 10.05], [5.969, 5.53, 9.735], [1.16, 6.366, 8.078]], "Sc": [[0.889, 6.176, 6.07], [2.017, 8.445, 4.198], [3.633, 8.79, 6.968]], "Y": [[4.234, 0.583, 4.395], [1.586, 5.982, 2.17], [5.372, 6.842, 2.933], [9.756, 4.283, 3.91], [6.87, 4.078, 8.429], [0.896, 8.318, 9.234], [2.89, 2.986, 10.313], [5.611, 0.761, 7.713], [6.495, 1.739, 0.683], [0.924, 0.044, 6.527], [3.438, 9.419, 1.21]]}}, "structure_relaxed_by_dft": {"cubic_cell_side_angstrom": 10.713, "positions_angstrom": {"Al": [[8.556, 6.74, 8.934], [6.368, 8.923, 5.14], [7.274, 9.918, 2.913], [3.522, 2.697, 6.853], [8.585, 0.784, 5.505], [1.66, 3.407, 5.179], [9.731, 3.376, 7.007], [1.449, 5.512, 9.545], [6.615, 5.3, 0.636], [9.216, 1.471, 2.719], [8.835, 9.205, 9.324], [4.42, 6.311, 9.451]], "Hf": [[0.079, 0.147, 0.324], [6.721, 3.046, 5.041], [7.605, 6.018, 5.696], [9.6, 3.886, 0.207], [1.606, 1.853, 2.551], [4.275, 5.793, 5.941], [8.699, 1.323, 8.674], [9.613, 8.37, 4.556], [9.275, 7.253, 1.403], [4.269, 3.634, 2.638], [5.89, 9.047, 9.905]], "O": [[9.865, 10.326, 5.16], [1.191, 6.737, 0.083], [7.244, 4.801, 4.037], [9.846, 1.58, 6.905], [4.523, 7.717, 10.572], [2.678, 9.978, 5.251], [2.028, 9.473, 7.828], [5.768, 7.102, 5.151], [2.344, 3.784, 1.803], [4.665, 9.714, 8.574], [7.894, 8.123, 5.656], [9.694, 8.942, 0.216], [9.136, 5.879, 10.323], [7.545, 7.935, 9.769], [9.018, 3.434, 8.642], [5.908, 4.541, 6.385], [3.163, 7.674, 2.607], [3.035, 2.53, 3.953], [8.411, 3.973, 6.03], [7.812, 5.896, 7.675], [7.401, 1.547, 6.659], [7.863, 0.571, 2.009], [4.374, 6.893, 7.768], [2.834, 0.177, 2.67], [4.274, 5.188, 3.98], [2.88, 7.209, 5.563], [5.558, 10.286, 0.66], [10.138, 10.495, 8.967], [6.769, 1.972, 9.245], [0.361, 4.152, 6.32], [0.231, 7.796, 2.947], [10.631, 0.476, 2.327], [10.09, 5.444, 1.911], [7.314, 6.631, 1.565], [4.494, 2.47, 0.921], [9.374, 1.697, 10.536], [3.167, 5.122, 9.692], [5.713, 9.126, 3.324], [9.605, 7.987, 8.31], [7.503, 3.804, 0.435], [4.922, 2.046, 5.94], [9.54, 6.29, 5.041], [5.18, 9.839, 6.049], [3.0, 4.279, 6.284], [7.491, 10.3, 8.889], [8.462, 8.61, 2.808], [7.319, 10.462, 4.627], [1.48, 1.567, 0.494], [2.049, 1.919, 6.352], [8.513, 2.076, 4.248], [1.659, 9.653, 0.08], [0.488, 2.5, 4.111], [5.124, 5.129, 1.542], [4.062, 2.351, 8.463], [1.269, 5.082, 4.228], [0.587, 8.207, 5.608], [5.748, 2.361, 3.353], [9.713, 2.987, 2.014], [0.721, 3.997, 10.011], [5.959, 5.495, 9.713], [1.171, 6.36, 8.049]], "Sc": [[0.892, 6.178, 6.046], [2.022, 8.459, 4.172], [3.621, 8.778, 6.963]], "Y": [[4.271, 0.557, 4.36], [1.594, 5.959, 2.16], [5.355, 6.831, 2.91], [9.749, 4.275, 3.904], [6.823, 4.037, 8.392], [0.882, 8.308, 9.202], [2.875, 2.981, 10.284], [5.596, 0.766, 7.714], [6.488, 1.758, 0.732], [0.92, 0.049, 6.489], [3.43, 9.392, 1.193]]}}, "run_times": ["melt and quench on the learned potential PET-MAD-S 1.6 (with VASP's single points, to correct its pressure), 6 runs (98 to 103 atoms): 7,911 to 9,289 s each on 4 vCPUs (AMD EPYC).", "r²SCAN+rVV10 relaxation in VASP, 6 runs (98 to 103 atoms): 396 to 869 s each on 16 vCPUs (AMD EPYC, Intel Xeon).", "r²SCAN response to a field in VASP, 4 runs (98 to 103 atoms): 1,201 to 2,262 s each on 16 vCPUs (AMD EPYC, Intel Xeon).", "r²SCAN+rVV10 force constants in VASP, 4 runs (98 to 103 atoms): 828 to 1,056 s each on 16 vCPUs (AMD EPYC).", "r²SCAN+rVV10 elastic constants in VASP, 6 runs (98 to 103 atoms): 950 to 3,260 s each on 16 vCPUs (AMD EPYC, Intel Xeon).", "HSE06 levels in VASP, 4 runs (98 to 103 atoms): 268 to 323 s each on 16 vCPUs (AMD EPYC).", "r²SCAN optical spectrum in VASP, 4 runs (98 to 103 atoms): 774 to 1,073 s each on 16 vCPUs (AMD EPYC)."]}